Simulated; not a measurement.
{"formula": "PbTiO3", "space_group": "P4mm", "property": "a dopant's or impurity's charge states, levels and formation energy", "of": {"defect": "Ce on Ti's site"}, "series": ["Guests on Ti's site in PbTiO3 (P4mm)", "Ce on Ti's site in different crystals"], "results": {"r²SCAN": {"method": {"name": "r²SCAN supercell at one k-point, searched from several starting structures in PBEsol, corrected for its size, and set against HSE06's band edges, with the energies of the states that are stable or nearly so from a larger supercell of 115 atoms", "program": "VASP 6.6.1 for the supercells and the alignment of the band edges, and our DFT code for the host's permittivities, gap in HSE06 and competing phases, with our own scripts for the search, the relaxations and the size correction", "known_error": "Levels of a 4f shell weren't checked against measurement. In r²SCAN, Eu's lay 1.1 and 2.9 eV nearer the valence band, in two crystals, than an empirical model of spectra puts them. Formation energies were checked only for 8 interstitial 3d metals in Si, and were 0.43 eV (16%) from measured ones on average, and mostly too low.", "formation_energies": "They are VASP's, all raised by 0.11 eV, which is our DFT code's difference from it on single points at a charge of 0, each with its own elements. That is because VASP's PAW files here are lighter."}, "values": {"host_band_gap_in_HSE06_eV": 3.06, "stable_charges": [2, 0, -1], "further_charges_may_be_stable": true, "transition_levels": [{"charges": "+2/0", "above_valence_band_eV": 0.04, "below_conduction_band_eV": 3.01}, {"charges": "0/-1", "above_valence_band_eV": 2.22, "below_conduction_band_eV": 0.84}], "formation_energy_with_fermi_level_at_valence_band_top_eV": {"+2": 1.29, "0": 1.38, "-1": 3.59}, "formation_energy_with_fermi_level_in_mid_gap_eV": 1.38, "growth_for_these_energies": {"favours_the_defect": "most", "chemical_potentials_from_elements_at_0_K_eV": {"Ce": -6.18, "Ti": -5.26}, "in_equilibrium_with": ["solid PbO from the Materials Project", "solid CeO₂ from the Materials Project"]}, "unpaired_electrons": {"+2": 0, "0": 0, "-1": 1}, "capture_of_a_carrier": {"charge_before": -1, "captures": "hole", "zero_phonon_line_eV": 2.22, "relaxation_energy_eV": 0.47, "mean_phonon_energy_meV": 77, "huang_rhys_factor": 6.1, "classical_barrier_to_nonradiative_capture_eV": 1.64, "emission_peak_if_radiative_eV": 1.75, "emission_width_at_300_K_eV": 0.47}}, "bader_charges": {"method": "Bader's partition of r²SCAN's density in our DFT code, on VASP's structures and spins, in units of e. They are usually much smaller than formal charges.", "by_the_cell's_charge": {"+2": {"guest": 2.38, "atom_that_it_replaces": 2.28, "nearest_neighbours": [{"element": "O", "count": 5, "mean_charge": -1.19, "in_the_perfect_crystal": -1.25}]}, "0": {"guest": 2.34, "atom_that_it_replaces": 2.28, "nearest_neighbours": [{"element": "O", "count": 5, "mean_charge": -1.24, "in_the_perfect_crystal": -1.25}]}, "−1": {"guest": 2.15, "atom_that_it_replaces": 2.28, "nearest_neighbours": [{"element": "O", "count": 5, "mean_charge": -1.27, "in_the_perfect_crystal": -1.25}]}}}, "second_code": {"method": "Our DFT code repeated the stable states in r²SCAN as single points on VASP's structures and spins, with its own PAW files and its own energies of the elements. It then searched each for a lower electronic state, with the spin free and the atoms held. The structures, the band edges, any change in a larger supercell and any hydrogen-like estimate are taken from the first calculation, so those aren't checked.", "levels_above_valence_band": {"(0/−1)": {"VASP_eV": 2.22, "dft_eV": 2.23, "difference_as_percent_of_the_gap": 0.3}}, "formation_energy_from_the_elements_in_mid_gap": {"VASP_eV": 0.34, "dft_eV": 0.45, "difference_as_percent": 32.5}, "search_by_charge": {"+2": "It found no state more than 0.05 eV lower.", "0": "It found no state more than 0.05 eV lower.", "−1": "It found no state more than 0.05 eV lower."}}, "g0w0": {"method": "Our DFT code ran G₀W₀ from r²SCAN, without spin–orbit coupling, on the host's own cell, with a k-mesh of 4×4×3, and on the defect's closed shells, with the supercell's 60 sites and one k-point. A closed shell's quasiparticle gives the level with the atoms held, and our own code corrects that for the cell's size, taking its charge as a point. VASP's energy of the relaxation that follows is added where an electron leaves, and subtracted where one arrives. A level that takes several electrons at once is the mean of its steps. These levels weren't converged in the cell's size or checked against measurements, and a d or f level can depend strongly on the functional from which G₀W₀ starts.", "host's_gap_eV": 3.33, "levels": {"(0/−1)": {"r²SCAN's_level_as_percent_of_HSE06's_gap": 73, "G₀W₀'s_level_above_its_valence_band_eV": 2.82, "as_percent_of_its_gap": 85, "steps": [{"from_charge": 0, "to_charge": -1, "G₀W₀'s_level_with_the_atoms_held_eV": 3.15, "r²SCAN's_relaxation_energy_eV": 0.39, "change_in_a_larger_supercell_eV": 0.07}]}}}}, "HSE06": {"method": {"name": "HSE06 supercell at one k-point, with the atoms relaxed from where r²SCAN left them after a search in PBEsol, and corrected for its size, with r²SCAN's changes of energy in a larger supercell of 115 atoms", "program": "Our DFT code, after the semilocal runs in VASP 6.6.1, with our own scripts for the search, the relaxations and the size correction", "known_error": "Levels of a 4f shell weren't checked against measurement. In r²SCAN, Eu's lay 1.1 and 2.9 eV nearer the valence band, in two crystals, than an empirical model of spectra puts them."}, "values": {"host_band_gap_eV": 3.12, "stable_charges": null, "transition_levels": [{"charges": "+2/0", "above_valence_band_eV": null, "below_conduction_band_eV": null}, {"charges": "0/-1", "above_valence_band_eV": null, "below_conduction_band_eV": null}]}, "second_code": {"method": "For a random sample, VASP repeated this study in HSE06 with its own PAW files, from the same structures of r²SCAN's, which it relaxed. It shares the host's gap, the step from the supercell's k-point to the valence-band top, the permittivity and r²SCAN's changes in a larger supercell. It tried only the spins that r²SCAN had, and made no search for a lower state."}}, "DD-RSH-CAM": {"method": {"name": "DD-RSH-CAM supercell at one k-point, with the atoms relaxed from where r²SCAN left them after a search in PBEsol, and corrected for its size, with r²SCAN's changes of energy in a larger supercell of 115 atoms", "program": "Our DFT code, after the semilocal runs in VASP 6.6.1, with our own scripts for the search, the relaxations and the size correction", "known_error": "Levels of a 4f shell weren't checked against measurement. In r²SCAN, Eu's lay 1.1 and 2.9 eV nearer the valence band, in two crystals, than an empirical model of spectra puts them."}, "values": {"host_band_gap_eV": 3.86, "stable_charges": null, "transition_levels": [{"charges": "+2/0", "above_valence_band_eV": null, "below_conduction_band_eV": null}, {"charges": "0/-1", "above_valence_band_eV": null, "below_conduction_band_eV": null}]}, "second_code": {"method": "For a random sample, VASP repeated this study in DD-RSH-CAM with its own PAW files, from the same structures of r²SCAN's, which it relaxed. It shares the host's gap, the step from the supercell's k-point to the valence-band top, the permittivity and r²SCAN's changes in a larger supercell. It tried only the spins that r²SCAN had, and made no search for a lower state."}}}, "formation_energy_from_the_elements_in_mid_gap": {"about": "The guest comes from its element at 0 K, and any atom that it replaces returns to its own, so no compound limits their chemical potentials. The Fermi level is in the middle of HSE06's gap, and each method has its own lowest charge there. The elements have r²SCAN's structures and magnetic orders in each method, but for weak moments and moves worth under 0.05 eV, and any change that r²SCAN found in a larger supercell is added in each. Unless it's noted otherwise, the r²SCAN and rev-vdW-DF2 values are VASP's, shifted by our DFT code's difference from it on single points in r²SCAN. The HSE06 value comes from the same code and supercells as its levels, with no dispersion forces. The rev-vdW-DF2 value comes from single points in VASP on r²SCAN's structures and spins, at each charge within 0.5 eV of the lowest in r²SCAN. HSE06's and rev-vdW-DF2's formation energies haven't been checked against measurements.", "r²SCAN": {"program": "VASP, shifted towards our DFT code", "charge": 0, "energy_eV": 0.45}, "HSE06": {"no_value": "It isn't settled in this method."}, "rev-vdW-DF2": {"program": "VASP, shifted towards our DFT code", "charge": 0, "energy_eV": 0.57}, "agreement": {"on_the_sign": "they agree", "spread_eV": 0.12, "spread_as_percent_of_the_mean_size": 24}}, "explaining_quantities": {"about": "These are for the first supercell, and the charges that came out stable, except those whose energy is only an estimate. Each functional relaxes from the last one's structure, and stops once it's predicted to gain under 8 meV more (16 in r²SCAN, after its first step), so distances may be a few hundredths of an Å off its own minimum, or still the last one's. One k-point can split bonds that should be equal, by as much as 6% for a soft centre in a narrow gap, and so a splitting of that size doesn't show a real distortion. A guest's move off its site may be false too. Orbitals are Kohn–Sham ones at the supercell's one k-point, which misses the band edges, and count from that functional's own valence-band top with no correction for the cell's charge, so they aren't transition levels. The nearest atoms needn't all be bonded.", "host_band_edges_on_r²SCAN's_structure_with_the_mean_potentials_aligned": {"r²SCAN": {"valence_band_top_eV": 0.0, "conduction_band_bottom_eV": 2.14}, "HSE06": {"valence_band_top_eV": -0.37, "conduction_band_bottom_eV": 2.69}}, "host_static_permittivity_in_r²SCAN_principal_values": [16.8, 52.2, 52.2], "r²SCAN": {"moments_and_shares": "within VASP's atomic spheres", "nearest_atoms_of_the_replaced_atom_Å": {"O": [1.76, 1.97, 1.97, 1.97, 1.97]}, "by_charge": {"+2": {"nearest_atoms_Å": {"O": [2.16, 2.16, 2.18, 2.2, 2.2, 2.66]}, "guest_off_its_site_Å": 0.04, "largest_move_of_a_host_atom_Å": 0.72, "the_cell's_moment_μB": 0, "highest_filled_orbital": {"eV": -0.63, "percent_on_the_guest": 0}, "lowest_empty_orbital": {"eV": 0.75, "percent_on_the_guest": 10}}, "0": {"no_atom_moved_in_this_functional": true, "nearest_atoms_Å": {"O": [2.11, 2.17, 2.17, 2.18, 2.18]}, "guest_off_its_site_Å": 0.07, "largest_move_of_a_host_atom_Å": 0.41, "the_cell's_moment_μB": 0, "highest_filled_orbital": {"eV": -0.54, "percent_on_the_guest": 1}, "lowest_empty_orbital": {"eV": 1.48, "percent_on_the_guest": 98}}, "-1": {"nearest_atoms_Å": {"O": [2.16, 2.23, 2.24, 2.24, 2.24]}, "guest_off_its_site_Å": 0.14, "largest_move_of_a_host_atom_Å": 0.54, "the_cell's_moment_μB": 1, "moment_on_the_guest_μB": 0.69, "highest_filled_orbital": {"eV": 2.08, "percent_on_the_guest": 71}, "lowest_empty_orbital": {"eV": 2.25, "percent_on_the_guest": 30}}}}, "HSE06": {"moments_and_shares": "Hirshfeld's and Voronoi's, in our DFT code", "nearest_atoms_of_the_replaced_atom_Å": {"O": [1.72, 1.98, 1.98, 1.98, 1.98]}, "by_charge": {"+2": {"is_settled": false, "nearest_atoms_Å": {"O": [2.14, 2.15, 2.16, 2.2, 2.61]}, "guest_off_its_site_Å": 0.09, "largest_move_of_a_host_atom_Å": 0.88, "the_cell's_moment_μB": 0, "highest_filled_orbital": {"eV": -0.65, "percent_on_the_guest": 0}, "lowest_empty_orbital": {"eV": 1.9, "percent_on_the_guest": 6}}, "0": {"is_settled": false, "nearest_atoms_Å": {"O": [2.05, 2.16, 2.17, 2.17, 2.17]}, "guest_off_its_site_Å": 0.1, "largest_move_of_a_host_atom_Å": 0.43, "the_cell's_moment_μB": 0, "highest_filled_orbital": {"eV": -0.56, "percent_on_the_guest": 0}, "lowest_empty_orbital": {"eV": 3.06, "percent_on_the_guest": 73}}, "-1": {"is_settled": false, "nearest_atoms_Å": {"O": [2.17, 2.26, 2.27, 2.27, 2.27]}, "guest_off_its_site_Å": 0.19, "largest_move_of_a_host_atom_Å": 0.64, "the_cell's_moment_μB": 1, "moment_on_the_guest_μB": 0.98, "highest_filled_orbital": {"eV": 1.68, "percent_on_the_guest": 94}, "lowest_empty_orbital": {"eV": 3.24, "percent_on_the_guest": 0}}}}, "DD-RSH-CAM": {"moments_and_shares": "Hirshfeld's and Voronoi's, in our DFT code", "nearest_atoms_of_the_replaced_atom_Å": {"O": [1.71, 1.98, 1.98, 1.98, 1.98]}, "by_charge": {"+2": {"is_settled": false, "nearest_atoms_Å": {"O": [2.14, 2.14, 2.15, 2.16, 2.2, 2.63]}, "guest_off_its_site_Å": 0.08, "largest_move_of_a_host_atom_Å": 0.9, "the_cell's_moment_μB": 0, "highest_filled_orbital": {"eV": -0.64, "percent_on_the_guest": 0}, "lowest_empty_orbital": {"eV": 2.55, "percent_on_the_guest": 3}}, "0": {"is_settled": false, "nearest_atoms_Å": {"O": [2.04, 2.18, 2.18, 2.18, 2.18]}, "guest_off_its_site_Å": 0.12, "largest_move_of_a_host_atom_Å": 0.45, "the_cell's_moment_μB": 0, "highest_filled_orbital": {"eV": -0.56, "percent_on_the_guest": 0}, "lowest_empty_orbital": {"eV": 3.95, "percent_on_the_guest": 2}}, "-1": {"is_settled": false, "nearest_atoms_Å": {"O": [2.18, 2.27, 2.27, 2.28, 2.29]}, "guest_off_its_site_Å": 0.21, "largest_move_of_a_host_atom_Å": 0.68, "the_cell's_moment_μB": 1, "moment_on_the_guest_μB": 0.99, "highest_filled_orbital": {"eV": 0.41, "percent_on_the_guest": 92}, "lowest_empty_orbital": {"eV": 3.97, "percent_on_the_guest": 1}}}}}, "structure": {"host": {"relaxed_in": "r²SCAN", "relaxed_by": "our DFT code", "cell": {"a": 3.842, "c": 4.483}, "sites": [["Pb", "1a", 0, 0, 0], ["Ti", "1b", 0.5, 0.5, 0.4515], ["O", "1b", 0.5, 0.5, 0.8398], ["O", "2c", 0.5, 0, 0.3487]], "starting_structure": "a measured one from the Crystallography Open Database"}, "defect_in_r²SCAN": {"supercell_vectors_Å": [[7.685, -3.842, 4.483], [3.842, 7.685, -4.483], [-3.842, 7.685, 4.483]], "the_16_nearest_atoms_from_the_guest_by_charge_Å": {"+2": [["O", 0.01, -2.02, -0.76], ["O", 0.06, 2.08, -0.56], ["O", 2.06, 0.04, -0.69], ["O", -2.12, 0.05, -0.57], ["O", 0.47, -0.42, 2.11], ["O", 0.06, 0.14, -2.65], ["Pb", 1.93, 1.98, -2.12], ["Pb", -2.04, -2.0, -2.09], ["Pb", -2.05, 2.01, -2.1], ["Pb", 2.02, -1.91, -2.23], ["Pb", -1.89, -1.95, 2.5], ["Pb", -1.92, 1.95, 2.48], ["Pb", 1.93, 1.93, 2.61], ["Ti", 0.06, -3.8, -0.09], ["Ti", 3.84, -0.02, 0.01], ["Pb", 1.88, -1.96, 2.74]], "0": [["O", 0.01, 0.0, 2.11], ["O", -2.08, 0.0, -0.64], ["O", 2.08, 0.0, -0.62], ["O", 0.0, -2.08, -0.65], ["O", 0.0, 2.08, -0.63], ["O", 0.02, 0.01, -2.73], ["Pb", 1.98, 1.99, -2.15], ["Pb", 1.99, -1.98, -2.15], ["Pb", -1.99, 1.99, -2.15], ["Pb", -2.01, -2.0, -2.18], ["Pb", -1.91, 1.91, 2.42], ["Pb", 1.91, -1.92, 2.43], ["Pb", -1.92, -1.91, 2.42], ["Pb", 1.94, 1.93, 2.47], ["Ti", 0.0, 3.9, -0.06], ["Ti", 0.0, -3.9, -0.09]], "-1": [["O", 0.03, 0.0, 2.16], ["O", -2.1, 0.0, -0.76], ["O", 0.01, -2.1, -0.76], ["O", 2.11, 0.0, -0.74], ["O", 0.02, 2.11, -0.75], ["O", 0.04, 0.02, -2.83], ["Pb", 1.97, -1.96, -2.21], ["Pb", -1.96, 1.97, -2.22], ["Pb", 1.96, 1.97, -2.22], ["Pb", -1.9, 1.9, 2.36], ["Pb", 1.91, -1.91, 2.36], ["Pb", -1.91, -1.92, 2.36], ["Pb", -1.98, -1.98, -2.25], ["Pb", 1.93, 1.91, 2.41], ["Ti", 0.01, 3.89, -0.13], ["Ti", 0.0, -3.89, -0.18]]}}}, "notes": {"on all the methods": ["Charges from +2 to −2 were calculated, in a supercell of 60 atoms whose images lie 9.7 Å apart. There, at one mean-value k-point, away from Γ, VASP relaxed 39 defect structures with PBEsol, and then, with r²SCAN, the best at each charge that the defect held. A relaxation stops, often at its first step in the second functional, once it is predicted to gain under 4 meV more in the first or 8 meV in the second (16 after its first step), and that gain is counted. One that runs out of steps may have up to 50 meV left. The size correction (after Kumagai and Oba) uses a static permittivity of 17 to 52 by axis. Of the structures in PBEsol, 20 began from random distortions, at charges of +2, 0 and −1, and two of these came to no usable end. Where PBEsol left other forms near the best there, the lowest few were relaxed in r²SCAN too. That stage found no clearly lower state that is counted. Since the first supercell's size can decide between close structures, one more of them, at a charge of +2, was relaxed in r²SCAN in a larger one too. No clearly lower state came of that.", "An electron that might trap itself beside it wasn't sought.", "This Ce has no valence electron left to give once the defect's charge is 0, so at +2 the further holes are on the host's atoms.", "Only the nearest neighbours are listed, so longer bonds may be left out.", "Every value leaves out spin–orbit coupling, which in r²SCAN narrows the host's gap by 0.02 eV (1%).", "The host was relaxed with its symmetry kept. On a coarser k-mesh that both codes took, VASP's gap with the supercell's PAW files differs from our DFT code's in HSE06 by −0.065 eV (−2.1%), and in DD-RSH-CAM by −0.062 eV (−1.7%). The conduction-band bottom is set by our DFT code's gap, so depths below it from VASP's cells would change by as much against VASP's own.", "DD-RSH-CAM's share of exact exchange comes from the electronic permittivity in r²SCAN, and wasn't made self-consistent. Fitted to the screening in the random-phase approximation on r²SCAN's bands, its inverse range is 1.40 Å⁻¹.", "The search can still miss a lower structure. In 91 settled defects of a random sample, twelve further random starting structures at each charge that they held lowered the least energy at some Fermi level by over 0.1 eV in 11, in r²SCAN's first supercell. The median of those falls was 0.4 eV (17% of the gap), and the largest 1.9 eV. Counting unstable charges too, 27 of 424 states fell by over 0.1 eV. This record's values include no such further random structures.", "To scale any error here, 0.1 eV is 3.3% of this crystal's gap in HSE06. The tests and other runs of ours that the methods' notes cite mostly used earlier builds of the programs."], "on r²SCAN": ["Aligned by the mean electrostatic potential, HSE06's valence-band top lies 0.37 eV below r²SCAN's, and its conduction-band bottom 0.55 eV above r²SCAN's, whose gap is 2.14 eV with the supercell's settings. Unless it is said below, a deep level stays put while those edges move, so its depth changes by that edge's shift.", "With r²SCAN, VASP also relaxed the states that are stable or nearly so in a larger supercell, of 115 atoms whose images lie 12.2 Å apart, and corrected them likewise. That changed their energies by −0.05 eV at +2, −0.03 eV at 0 and +0.04 eV at −1. The results include those changes, while the structures and the relaxation that follows a capture are the first cell's. Any other charge takes the change of the nearest one that was repeated. Counting from the valence-band top, the first cell alone gave (+2/0) unsettled at 0.04 eV; (0/−1) at 2.15 eV.", "The level (+2/0) is where those two charges cross, but the charge +1 may be stable between them, since its electron might trap itself in so polar a crystal, and no distortion that would trap it was calculated. The charge of 0 may not be stable at all, since the state at a charge of +1 may lie lower.", "At a charge of 0, it has 5 O at 2.11 to 2.18 Å, where Ti had 5 O at 1.74 to 1.98 Å. At a charge of −1, with one unpaired electron and 61% of the atoms' spin on one Ce, it has 5 O at 2.16 to 2.24 Å, where Ti had 5 O at 1.74 to 1.98 Å. At a charge of +2, it has 5 O at 2.16 to 2.20 Å, where Ti had 5 O at 1.74 to 1.98 Å, and 2 O atoms have moved 0.5 to 0.7 Å off their sites.", "At a charge of −1 the defect can capture a hole from the valence-band top, which frees 2.22 eV. The atoms then move, by 1.6 amu^½ Å in mass-weighted distance, and give 0.47 eV to phonons, so the emission peaks at 1.75 eV. Of that relaxation, 0.22 eV is the correction for the cell's size, mostly for the ions' polarisation beyond it. The motion and its forces are only those within the cell. By the forces that set off that motion, the phonons' mean energy is 77 meV, and so the Huang–Rhys factor is 6.1. That makes the band 0.45 eV wide at half its height in the cold, and 0.47 eV at 300 K. The two states' parabolas cross 1.6 eV up, which is the classical barrier to capture without light. Any error in HSE06's gap passes into these energies. Stiff modes rule the phonons' mean energy, so the Huang–Rhys factor is a lower bound. This isn't the light of a transition within Ce's own d or f shells, which wasn't calculated. In our tests of an earlier version of this method in GaN, emission peaks were 0.15 to 0.9 eV too low, or 4 to 26% of its gap.", "Where Ce has a partly filled d or f shell, its levels are less sure, since r²SCAN misplaces such a shell. Spin–orbit coupling is left out, though it is strong in the f shell of Ce.", "These further numbers aren't settled. With a calculated band mass of 1 free-electron masses, a hydrogen-like model would bind the electron at a charge of +1 by roughly 0.043 eV.", "O₂ is taken as no richer than at 1000 K and 1 bar, and all else is at 0 K.", "The level (+2/0) lies inside r²SCAN's own valence band, and would leave the gap if it moved with that edge to HSE06's. The level (+2/0) lies so near the valence-band top that the charge +2 may not be stable. In such a compound of Pb and Ti, HSE06's gap may be too wide as well as too narrow, and the levels' depths err with it. The edges' error also passes into the formation energies of charged states, and of those with a shallow or localised carrier.", "The chemical potentials rest on energies at 0 K in r²SCAN, by our DFT code, of the elements, the host and any competing phases, each relaxed within its symmetry and searched for lower magnetic states in small cells. Those phases were picked from lists of known and predicted crystals by earlier calculations and learned potentials' estimates, so one may have been missed. Unmeasured cells that seem to be only the host with a little of the guest weren't counted.", "The formation energy depends only on the difference between the two chemical potentials, and other pairs may give the same."], "on HSE06": ["Our DFT code then relaxed the perfect cell and three of the defect's structures in HSE06, on the same lattice. The perfect cell's atoms moved by up to 0.04 Å, which gained 0.22 eV, and the defect's structures were given the same moves beforehand. The valence-band top and the gap of 3.12 eV are HSE06's by our DFT code for the crystal's own cell, whose atoms were relaxed likewise, but on a k-mesh and with its symmetry kept. That widened the gap by 0.06 eV.", "At each structure's end our DFT code searched for a lower electronic state, with the net spin free. The atoms were held in that search, so it can miss a state that is lower only once they have moved. For the states that count it found none more than 0.03 eV lower.", "With r²SCAN, VASP also relaxed the states that are stable or nearly so in a larger supercell, of 115 atoms whose images lie 12.2 Å apart, and corrected them likewise. That changed their energies by −0.05 eV at +2, −0.03 eV at 0 and +0.04 eV at −1. HSE06 wasn't run in that cell, and its energies at those charges are given the same changes. Any other charge takes the change of the nearest one that was repeated.", "As the Fermi level rises through the gap, the defect's charge seems to go from +2 to 0, then −1. (+2/0) isn't settled: at a charge of +1, its electron might trap itself in so polar a crystal, and no distortion that would trap it was calculated. Whatever that state's energy, the charges +2 and 0 cross 0.08 eV above the valence-band top and 3.04 eV below the conduction-band bottom. The charge of 0 may not be stable at all, since the state at a charge of +1 may lie lower. (0/−1) isn't settled, and came out 2.14 eV above the valence-band top and 0.97 eV below the conduction-band bottom.", "Counting from the valence-band top, the study from r²SCAN's energies, in HSE06's gap of 3.06 eV on r²SCAN's structure, has (+2/0) unsettled at 0.04 eV; (0/−1) at 2.22 eV.", "At a charge of 0, it has 5 O at 2.05 to 2.17 Å, where Ti had 5 O at 1.70 to 1.98 Å. At a charge of −1, with one unpaired electron and 96% of the atoms' spin on one Ce, it has 5 O at 2.17 to 2.27 Å, where Ti had 5 O at 1.70 to 1.98 Å.", "The defect's own relaxation in HSE06 gained 0.12 eV at +2, 0.01 eV at 0 and 0.12 eV at −1.", "The following capture's numbers are only for information, and aren't settled, since its level isn't. At a charge of −1 the defect can capture a hole from the valence-band top, which frees 2.14 eV. The atoms then move, by 2.4 amu^½ Å in mass-weighted distance, and give 0.96 eV to phonons, so the emission peaks at 1.19 eV. Of that relaxation, 0.29 eV is the correction for the cell's size, mostly for the ions' polarisation beyond it. The motion and its forces are only those within the cell. By the forces that set off that motion, the phonons' mean energy is 75 meV, and so the Huang–Rhys factor is 13. That makes the band 0.63 eV wide at half its height in the cold, and 0.67 eV at 300 K. The two states' parabolas cross 0.37 eV up, which is the classical barrier to capture without light. Any error in HSE06's gap passes into these energies.", "Where Ce has a partly filled d or f shell, its levels are less sure, since its starting structures and spins come from semilocal functionals, and a hybrid too can misplace such a shell. Spin–orbit coupling is left out, though it is strong in the f shell of Ce.", "In such a compound of Pb and Ti, HSE06's gap may be too wide as well as too narrow, and the levels' depths err with it."], "on DD-RSH-CAM": ["Our DFT code then relaxed the perfect cell and three of the defect's structures in DD-RSH-CAM, on the same lattice. The perfect cell's atoms moved by up to 0.05 Å, which gained 0.43 eV, and the defect's structures were given the same moves beforehand. The valence-band top and the gap of 3.86 eV are DD-RSH-CAM's by our DFT code for the crystal's own cell, whose atoms were relaxed likewise, but on a k-mesh and with its symmetry kept. That widened the gap by 0.10 eV. DD-RSH-CAM's share of exact exchange falls from 100% at short range to 17% at long range, which is the inverse of the crystal's electronic permittivity, and is half way between at 0.3 Å. Where a band edge is made of d levels whose shell isn't full, DD-RSH-CAM's gap can be far too wide: by 1 to 3 eV in the monoxides from MnO to NiO (Liu et al., 2020, J. Phys.: Condens. Matter 32, 015502). In our tests it is 0.7 eV too wide in TiO₂, whose shell is empty, and in LiCoO₂, whose cobalt has no moment, it is 6.5 eV where HSE06 gives 4.2.", "At each structure's end our DFT code searched for a lower electronic state, with the net spin free. The atoms were held in that search, so it can miss a state that is lower only once they have moved. For the states that count it found none more than 0.03 eV lower.", "With r²SCAN, VASP also relaxed the states that are stable or nearly so in a larger supercell, of 115 atoms whose images lie 12.2 Å apart, and corrected them likewise. That changed their energies by −0.05 eV at +2, −0.03 eV at 0 and +0.04 eV at −1. DD-RSH-CAM wasn't run in that cell, and its energies at those charges are given the same changes. Any other charge takes the change of the nearest one that was repeated.", "As the Fermi level rises through the gap, the defect's charge seems to go from +2 to 0, then −1. (+2/0) isn't settled: at a charge of +1, its electron might trap itself in so polar a crystal, and no distortion that would trap it was calculated. Whatever that state's energy, the charges +2 and 0 cross 0.35 eV above the valence-band top and 3.51 eV below the conduction-band bottom. The charge of 0 may not be stable at all, since the state at a charge of +1 may lie lower. (0/−1) isn't settled, and came out 2.51 eV above the valence-band top and 1.35 eV below the conduction-band bottom.", "Counting from the valence-band top, the study from r²SCAN's energies, in HSE06's gap of 3.1 eV, has (+2/0) unsettled at 0.04 eV; (0/−1) at 2.22 eV. That puts (0/−1) 0.84 eV below HSE06's conduction-band bottom.", "At a charge of 0, it has 5 O at 2.04 to 2.18 Å, where Ti had 5 O at 1.69 to 1.98 Å. At a charge of −1, with one unpaired electron and 97% of the atoms' spin on one Ce, it has 5 O at 2.18 to 2.29 Å, where Ti had 5 O at 1.69 to 1.98 Å. At a charge of +2, it has 5 O at 2.14 to 2.20 Å, where Ti had 5 O at 1.69 to 1.98 Å, and one O atom has moved 0.9 Å off its site.", "The defect's own relaxation in DD-RSH-CAM gained 0.18 eV at +2, 0.03 eV at 0 and 0.21 eV at −1.", "The following capture's numbers are only for information, and aren't settled, since its level isn't. At a charge of −1 the defect can capture a hole from the valence-band top, which frees 2.51 eV. The atoms then move, by 2.5 amu^½ Å in mass-weighted distance, and give 1.16 eV to phonons, so the emission peaks at 1.35 eV. Of that relaxation, 0.31 eV is the correction for the cell's size, mostly for the ions' polarisation beyond it. The motion and its forces are only those within the cell. By the forces that set off that motion, the phonons' mean energy is 77 meV, and so the Huang–Rhys factor is 15. That makes the band 0.70 eV wide at half its height in the cold, and 0.74 eV at 300 K. The two states' parabolas cross 0.39 eV up, which is the classical barrier to capture without light. Any error in DD-RSH-CAM's gap passes into these energies.", "Where Ce has a partly filled d or f shell, its levels are less sure, since its starting structures and spins come from semilocal functionals, and a hybrid too can misplace such a shell. Spin–orbit coupling is left out, though it is strong in the f shell of Ce."]}, "run_times": ["HSE06 single point, with a search for lower states, in our DFT code, 2 runs (60 atoms): 396 to 424 s each on 8 vCPUs (AMD EPYC, Intel Xeon).", "HSE06 relaxation, with a search for lower states, in our DFT code, 4 runs (60 atoms): 192 to 1,234 s each on 8 vCPUs (AMD EPYC).", "HSE06 band edges of the host in our DFT code (5 atoms): 8 s on 16 vCPUs (AMD EPYC).", "HSE06 relaxation of the host's own cell in our DFT code (5 atoms): 46 s on 8 vCPUs (Intel Xeon).", "HSE06 band edges of the host in our DFT code (5 atoms): 23 s on 8 vCPUs (Intel Xeon).", "DD-RSH-CAM single point, with a search for lower states, in our DFT code, 2 runs (60 atoms): 289 to 433 s each on 8 vCPUs (AMD EPYC).", "DD-RSH-CAM relaxation, with a search for lower states, in our DFT code, 4 runs (60 atoms): 430 to 3,851 s each on 8 vCPUs (AMD EPYC).", "DD-RSH-CAM band edges of the host in our DFT code (5 atoms): 13 s on 16 vCPUs (AMD EPYC).", "DD-RSH-CAM relaxation of the host's own cell in our DFT code (5 atoms): 74 s on 8 vCPUs (Intel Xeon).", "DD-RSH-CAM band edges of the host in our DFT code (5 atoms): 29 s on 8 vCPUs (AMD EPYC).", "HSE06 single point of a reference in our DFT code, 2 runs (1 to 2 atoms): 25 to 37 s each on 8 vCPUs (AMD EPYC).", "r²SCAN single point, with a search for lower states, in our DFT code, 4 runs (60 atoms): 38 to 126 s each on 8 vCPUs (AMD EPYC, Intel Xeon).", "r²SCAN single point of a reference in our DFT code, 2 runs (1 to 2 atoms): 3 to 6 s each on 8 vCPUs (AMD EPYC).", "G₀W₀ of the host in our DFT code (5 atoms): 7 s on 16 vCPUs (AMD EPYC).", "G₀W₀ of a doped supercell in our DFT code (60 atoms): 68 s on 16 vCPUs (Intel Xeon)."]}